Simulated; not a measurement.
{"formula": "SrLaPS", "space_group": "R3m", "property": "surface energy and band edges", "of": {"face": "(1 0 -1 4)", "terminations": ["SrLaPS, with SrLaPS at 3.03 Å beneath it as cut", "SrLaPS, with SrLaPS at 3.03 Å beneath it as cut"]}, "method": {"name": "r²SCAN+rVV10 on a slab", "program": "dft"}, "notes": ["The cut breaks 2.7 La–P (2.92 Å), 2.7 La–S (3.04 Å), 2.7 Sr–P (3.08 Å) and 2.7 Sr–S (3.07 Å) bonds per nm², for the two new faces together.", "The slab's two sides end in the same planes, but their atoms may lie differently, so its energy and stress are their means, and any pair of numbers has one for each.", "The slab is bare and stoichiometric. A learned potential (PET-OMat) chose its cut.", "The remaining notes are on the crystal's structure and ground state.", "The gap in r²SCAN+rVV10 is typically 20 to 30% too narrow, by our tests."], "caution": "Some of these results are doubtful; see the notes after them.", "structure": {"cell": {"a": 4.286, "c": 20.951}, "sites": [["Sr", "3a", 0, 0, 0], ["La", "3a", 0, 0, 0.4956], ["P", "3a", 0, 0, 0.7546], ["S", "3a", 0, 0, 0.2467]], "relaxed_in": "r²SCAN+rVV10", "starting_structure": "a calculated one from the Alexandria database", "slab": {"atoms": 28, "thickness_A": 21.2, "surface_cell": {"a": 4.29, "b": 8.56, "gamma": 90.0}}}, "values": {"mean_surface_energy_J_per_m2": null, "ionisation_energy_eV": null, "electron_affinity_eV": null}, "ground_state": {"method": "r²SCAN+rVV10", "program": "dft", "energy_above_hull_meV_per_atom": 67, "magnetic_order": "none"}, "notes_on_the_results": {"notes": ["As cut, the slab has an electric field inside, from a polar cut or from charge that passes between its sides, and it wasn't relaxed. Another termination of this face needn't have one. Such a field tilts a slab's levels, and makes its energy depend on its thickness. So its figures are unreliable, and none is given as a value."], "on_the_method": {"known_error": "None applies, since it gives no value."}}, "run_times": {"this_property": ["The learned potential PET-OMat, first guess at the structure, which DFT may not use (4 atoms): 9 s on 4 vCPUs (Intel Xeon).", "The learned potential PET-OMat, screening and relaxations of candidate slabs, 4 runs (at most 128 atoms): from 25 s (1 face) to 91 s (13 faces) on 16 vCPUs, summing to 3.1 min.", "r²SCAN+rVV10 single point, 8 runs (cell with vacuum): from 8 s (28 atoms, 9 k-points) to 51 s (80 atoms, 6 k-points) on 16 vCPUs, summing to 3.9 min.", "r²SCAN+rVV10 single point, 6 runs: from 11 s (4 atoms, 120 k-points) to 70 s (4 atoms, 2,002 k-points) on 4 vCPUs (Intel Xeon), summing to 2.5 min.", "r²SCAN+rVV10 relaxation in a fixed cell, 2 runs (9 k-points, cell with vacuum, 4 steps): 20 s (40 atoms) and 37 s (28 atoms) on 16 vCPUs.", "r²SCAN+rVV10 single point with band energies (40 atoms, 16 k-points, bands at 20 k-points, cell with vacuum): 67 s on 16 vCPUs (Intel Xeon).", "r²SCAN+rVV10 single point with band energies, 2 runs (4 atoms, bands at 1 k-point): 4 s (64 k-points) and 8 s (196 k-points) on 4 vCPUs (Intel Xeon).", "HSE06 single point with band energies (4 atoms, 196 k-points, bands at 1 k-point): 8 s on 16 vCPUs (AMD EPYC).", "HSE06 single point (28 atoms, 9 k-points, cell with vacuum): 1.8 min on 16 vCPUs (Intel Xeon).", "Together these used 3.1 vCPU-hours.", "These runs were for 5 cuts of its faces together."]}}